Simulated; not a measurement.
{"formula": "ZnGeAs2", "space_group": "I-42d", "property": "point defect", "of": {"defect": "Tm on Zn's site"}, "method": {"name": "HSE06 supercell at one k-point, with the atoms held where r²SCAN left them after a search in PBEsol, and corrected for its size, with the 4f electrons of Tm held in the core, as many as Tm³⁺ has", "program": "VASP 6.6.1, with our DFT code for the band gap and the permittivities, and pydefect 0.10.1 for the correction", "known_error": "This sort of defect wasn't checked systematically, but donors' levels deeper than 0.1 eV were 0.3 eV from measured ones on average, and anion vacancies' 0.5 eV; any level at which the 4f shell of Tm gains or loses an electron is missing, and so is any charge that needs one."}, "notes": ["Charges from +1 to −3 were calculated, in a supercell of 48 atoms whose images lie 10.6 Å apart. There, at one k-point, VASP relaxed 19 defect structures with PBEsol, and then, with r²SCAN, the best at each charge that the defect held. A relaxation stops, often at its first step in the second functional, once it is predicted to gain under 4 meV more in the first or 8 meV in the second, and that gain is counted. One that runs out of steps may have up to 50 meV left. The size correction (after Kumagai and Oba) uses a static permittivity of 15.0 to 15.5 by axis.", "The 4f electrons of Tm are held in the core, so any band edge, level or trapping that they would bring is left out.", "A DX centre isn't ruled out, since the search has missed that deep state of charge −1 in other such donors. Only the nearest neighbours are listed, so longer bonds may be left out.", "A shallow level's depth isn't the hybrid's own, since the model takes its mass and permittivity from the study in r²SCAN."], "caution": "The crystal's structure or ground state is in some doubt; see the notes after the results.", "structure": {"cell": {"a": 5.672, "c": 11.203}, "sites": [["Zn", "4a", 0, 0, 0], ["Ge", "4b", 0, 0, 0.5], ["As", "8d", 0.2509, 0.25, 0.125]], "relaxed_in": "r²SCAN", "starting_structure": "a measured one from the Crystallography Open Database"}, "values": {"host_band_gap_eV": 1.03, "stable_charges": [1, 0], "further_charges_may_be_stable": true, "transition_levels": [{"charges": "+1/0", "above_valence_band_eV": 1.03, "below_conduction_band_eV": 0.0, "kind": "shallow donor"}]}, "ground_state": {"method": "r²SCAN", "program": "our DFT code", "energy_above_hull_meV_per_atom": 0, "magnetic_order": "none"}, "notes_on_the_results": {"notes": ["VASP then ran HSE06 on three of the defect's structures and on the perfect cell, with the atoms held. Those are the states that were stable in r²SCAN or might become so, and the hybrid hasn't tested any other charge. The valence-band top is the perfect cell's highest level, moved by r²SCAN's step from its k-point to the true top, and the gap of 1.0 eV is HSE06's by our DFT code.", "As the Fermi level rises through the gap, the defect's charge goes from +1 to 0. (+1/0) is shallow: no deeper state of its electron was found, and a hydrogen-like model with a calculated band mass of 0.07 free-electron masses binds it by under 0.01 eV. No negative state was found to be stable in the gap (though the crossing (+1/−1) lies only 0.35 eV inside the conduction band).", "Counting from the valence-band top, the study from r²SCAN's energies, in the same gap, has (+1/0) shallow, under 0.01 eV from its own band's edge by a hydrogen-like model.", "At a charge of +1, it has 4 As at 2.69 Å, where Zn had 4 As at 2.45 Å.", "The remaining notes are on the crystal's structure and ground state.", "Only estimates put some other structures of this formula higher, so one may still be lower. They rest partly on a stored DFT result in our DFT code's r²SCAN+rVV10, shifted by a fit to the scale of our DFT code's r²SCAN, and partly on a structure that a learned potential relaxed, and DFT didn't.", "At its size, the gap in r²SCAN is typically 20 to 40% too narrow, by our tests, and can be under half the real one."]}, "run_times": {"this_property": ["Our DFT code, r²SCAN single point (8 atoms, 75 k-points): 9 s on 4 vCPUs (AMD EPYC).", "Our DFT code, HSE06 single point with band energies (8 atoms, 75 k-points, bands at 2 k-points): 41 s on 16 vCPUs (AMD EPYC).", "Our DFT code, r²SCAN single point with band energies (8 atoms, 5×5×5 k-mesh, bands at 4 k-points): 22 s on 4 vCPUs (AMD EPYC).", "Our DFT code, r²SCAN DFPT Γ-point phonons, permittivity and Born charges with their ground state (8 atoms, 200 k-points, 4,320-point k-mesh for the field's response in a reduced basis): 29 min on 32 vCPUs (Intel Xeon).", "pydefect, finite-size charge corrections, 22 runs: 2 to 3 s each on 4 vCPUs (AMD EPYC), summing to 49 s.", "Its runs, timed or not, include those on the perfect crystal, and the semilocal search for the defect's structures."]}}